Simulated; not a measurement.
{"formula": "MnNi5Pt2", "space_group": "Pbam", "property": "magnetic ground state among collinear orders", "method": {"name": "r²SCAN", "program": "dft", "known_error": "On metals of V to Ni other than oxides and halides in our tests, it told rightly whether a magnet has a net moment or is an antiferromagnet in 82 of 96, made strong magnets' net moments 14% too large on average, and gave moments to 13 of 22 that have no magnetic order. Its competing phases and elements may have used any of our builds. Put on one zero, their energies agreed within 0.13 meV per atom in nine of ten, but about one magnetic run in fifty ended in another state."}, "notes": ["The moments are spins alone, and a site's is that within a sphere whose radius is about 0.4 of its atom's shortest bond.", "A label such as Ni1 counts that element's sites, in the structure's order.", "The values with spin–orbit coupling rest on a further run, with no atom moved and the spins started along c. All the others leave it out.", "Moments that are too large can reverse the polarisation's sign, as they do in iron.", "In our tests r²SCAN made most magnetic metals' net moments too large, a few by over half. A weak moment can be several times too large, and even a large one may not be real."], "caution": "Some of these results are doubtful; see the notes after them.", "values": {"magnetic_order": "ferromagnetic", "kind_of_order_is_decided_in_this_method": true, "net_moment_μB_per_formula_unit": 8.37, "magnetisation_T": 0.99, "site_moments_μB": {"Mn": 3.74, "Ni1": 0.86, "Ni2": 0.89, "Ni3": 0.84, "Pt": 0.33}, "spin_polarisation_at_fermi_level_percent": -63, "with_spin_orbit": {"sizes_of_spin_moments_μB": {"Mn": 3.73, "Ni": 0.86, "Pt": 0.33}, "net_spin_moment_μB_per_formula_unit": 8.35}, "without_it_on_the_same_k_points": {"sizes_of_spin_moments_μB": {"Mn": 3.74, "Ni": 0.87, "Pt": 0.33}, "net_spin_moment_μB_per_formula_unit": 8.42}, "list_of_orders": [{"order": "parallel spins", "energy_meV_per_magnetic_atom": 0}, {"order": "spins opposed in none of the Mn–Mn pairs at 3.66 Å, none at 5.17 Å and half at 5.80 Å", "energy_meV_per_magnetic_atom": 29}, {"order": "spins opposed in half of the Mn–Mn pairs at 3.66 Å, none at 5.17 Å and none at 5.80 Å", "energy_meV_per_magnetic_atom": 38}, {"order": "spins opposed in none of the Mn–Mn pairs at 3.66 Å, none at 5.17 Å and all at 5.80 Å", "energy_meV_per_magnetic_atom": 56}, {"order": "spins opposed in all of the Mn–Mn pairs at 3.66 Å, none at 5.17 Å and none at 5.80 Å", "energy_meV_per_magnetic_atom": 69}]}, "structure": {"cell": {"a": 5.166, "b": 10.381, "c": 3.66}, "sites": [["Mn", "2a", 0, 0, 0], ["Ni", "2c", 0, 0.5, 0], ["Ni", "4g", -0.0014, 0.2491, 0], ["Ni", "4h", 0.2478, 0.6263, 0.5], ["Pt", "4h", 0.245, 0.3719, 0.5]], "relaxed_in": "r²SCAN", "starting_structure": "a calculated one from the Alexandria database"}, "ground_state": {"method": "r²SCAN", "program": "dft", "energy_above_hull_meV_per_atom": 23}, "notes_on_the_results": {"notes": ["By their coarse meshes of k-points, the list's energies can be several meV off.", "The polarisation is averaged over about 0.1 eV, and is negative since it favours the minority spin.", "This is the lowest state found from ten collinear starts. The list's distances and energies, per Mn or Ni atom, are from rougher runs with fewer k-points, on the structure relaxed from parallel spins. With the two compared states relaxed and with the full k-points, the best other state of short period (spins opposed in none of the pairs at 3.66 Å, none at 5.17 Å and all at 5.80 Å) lies 53 meV per Mn or Ni atom higher. An order that turns over less often, as with two layers up and two down, or unevenly, as with one spin in four, lies closer to parallel spins, at +29 meV per Mn or Ni atom in the rougher runs, but isn't counted as the best other state. At least one more order whose period is longer than the shortest in its direction lies closer too, and isn't counted either. The list leaves out further states, from +60 up."]}}